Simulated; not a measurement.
{"formula": "AgZnSb", "space_group": "C2/m", "property": "optical response and colour of a metal", "method": {"name": "r²SCAN", "program": "dft", "known_error": "In our tests on 21 metals, its reflectance near 633 nm missed the measured one by 4 percentage points in the median, but by 19 to 28 in copper, TiN and AuAl₂, and in an earlier test by 38 in VN."}, "notes": ["The spectrum is that of independent particles, without local fields or spin–orbit coupling. The free electrons' damping isn't calculated, but taken as 0.1 eV. The transitions between bands are smeared by 0.1 eV, and their lifetimes, which would smooth peaks and dips, are left out.", "A reflectance is a flat surface's at normal incidence, and the colour is that of its mirror reflection in daylight. They and ε are means over polarisations. The film is free-standing and has that mean ε, and the sunlight is AM1.5G. The sphere is far smaller than the wavelength, and a value for a range is a mean over photon energy.", "r²SCAN puts the filled d bands of Ag too high, so any transitions from them begin too low, in a true metal by some tenths of an eV.", "The lowest plasmon is taken as the first energy at which ε₁ rises through zero with an ε₂ under 2, or under 5 if that zero is sharp. The strongest peak of energy loss can lie far higher. Over 8 eV ε₁ often grazes zero, so the plasmon can be many eV wide, and another zero could have counted. Its energy hasn't been tested against measurement."], "values": {"unscreened_plasma_energy_of_free_electrons_eV": 2.05, "least_unscreened_plasma_energy_over_polarisations_eV": 1.49, "polarisation_of_plasmon_and_onset": "in the direction in which the crystal conducts best", "lowest_plasmon_eV": 12.1, "interband_onset_eV": 0.3, "reflectance_percent": {"450 nm": 56, "550 nm": 50, "633 nm": 50, "650 nm": 51}, "permittivity_at_633_nm": {"ε1": 16, "ε2": 21}, "interband_ε2": {"0.5 eV": 13, "0.75 eV": 13, "1 eV": 14, "1.25 eV": 13, "1.5 eV": 13, "2 eV": 21, "3 eV": 22, "5 eV": 6.6}, "colour_CIELAB": {"L*": 76, "a*": 2, "b*": -5, "C*": 5}, "sunlight_absorbed_by_an_opaque_piece_percent": 51, "daylight_through_a_10_nm_film_percent": 19, "width_of_hyperbolic_range_eV": 0.0, "absorption_of_a_small_sphere_in_water_um2_per_um3": {"400 to 700 nm": 8.2, "700 to 1350 nm": 2.6}, "mean_interband_ε2_from_800_to_2500_nm": 14}, "structure": {"cell": {"a": 7.904, "b": 4.801, "c": 7.437, "beta": 105.93}, "sites": [["Ag", "4i", 0.1963, 0, 0.062], ["Zn", "4i", 0.0626, 0, 0.3561], ["Sb", "4i", 0.2948, 0, 0.7188]], "relaxed_in": "r²SCAN", "starting_structure": "a calculated one from the Alexandria database"}, "ground_state": {"method": "r²SCAN", "program": "dft", "energy_above_hull_meV_per_atom": 78, "magnetic_order": "none"}, "notes_on_the_results": {"notes": ["The free electrons' plasma energy is 2.05 eV (2.4 at 39° from c, 2.2 along b and 1.5 at 23° from a). The plasmon is given for light polarised in the direction in which the crystal conducts best. That polarisation's ε₁ first rises through zero at 0.43 eV, but with an ε₂ of 9.9 that is too damped to count as a plasmon. The lowest zero that is sharp, or has little loss, is the plasmon at 12.10 eV.", "Up to 8 eV, the mean ε₂ of the transitions between bands has a local peak of 27 at 2.6 eV. For light polarised in the direction in which the crystal conducts best, the ε₂ of the transitions between bands first reaches 1 at 0.30 eV. A clear window, in which it stays under 1 just above the plasmon, is looked for only where the plasmon lies under 5 eV.", "At 633 nm, depending on the polarisation, the reflectance runs from 45 to 54%, a contrast of 9 points.", "The absorption of a small sphere of it in water has no strong, clear peak between 0.5 and 5 eV, but rises to 78 μm² per μm³ by 5 eV. The sphere's plasmon needs ε₁ near −3.5 and a small ε₂.", "From 2.72 eV to 3.42 eV, ε₁ is negative for one polarisation and positive for another, and that is the widest of several such stretches. But to count as hyperbolic it has to be larger in size than ε₂ in both, and no such range is 0.05 eV wide. Within that stretch it comes nearest at 3.10 eV, where ε is −5.0 + 20i along b and 6.4 + 25i at 27° from a."]}, "run_times": {"this_property": ["r²SCAN single point with independent-particle optics (6 atoms, 486 k-points, 86 bands, k·p interpolation between the k-points): 60 s on 4 vCPUs (AMD EPYC)."]}}